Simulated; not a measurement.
{"formula": "Ti2PdBi", "space_group": "P-3m1", "property": "a calculation that gave no result", "of": {"calculation": "magnetocrystalline anisotropy", "settings": {"functional": "r2SCAN", "self-consistent": false}}, "method": {"name": "magnetocrystalline anisotropy, for the crystal as relaxed in r²SCAN+rVV10", "program": "dft"}, "notes": ["The remaining notes are on the crystal's structure and ground state.", "r²SCAN+rVV10 can give a metal moments that are too large, or that the real one lacks, and can choose the wrong order."], "caution": "The crystal's structure or ground state is in some doubt; see the notes after the results.", "structure": {"cell": {"a": 4.467, "c": 9.667}, "sites": [["Ti", "2c", 0, 0, 0.1525], ["Ti", "2d", "1/3", "2/3", 0.046], ["Pd", "2d", "1/3", "2/3", 0.7779], ["Bi", "2d", "1/3", "2/3", 0.3532]], "relaxed_in": "r²SCAN+rVV10", "starting_structure": "a calculated one from the Alexandria database"}, "ground_state": {"method": "r²SCAN+rVV10", "program": "dft", "energy_above_hull_meV_per_atom": 69, "magnetic_order": "antiferromagnetic", "kind_of_order_is_decided_in_this_method": false}, "notes_on_the_results": {"notes": ["The anisotropy is not settled, since the spins' response to spin–orbit coupling could not be solved.", "The remaining notes are on the crystal's structure and ground state.", "The magnetic order is undecided, since the lowest states are too close to rank with confidence."]}, "run_times": {"this_calculation": ["r²SCAN single point with force-theorem magnetic anisotropy, stopped by an error (16 atoms, 144 k-points, spin-polarised): 48 s on 16 vCPUs (AMD EPYC)."]}}